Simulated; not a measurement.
{"formula": "Na3AuO2", "space_group": "P4_2/mnm", "property": "orbital make-up of the electronic states", "method": {"name": "r²SCAN, with Löwdin's projections of the states", "program": "our DFT code", "known_error": "In our tests on 61 crystals, our DFT code and VASP agreed within 0.05 eV on a centre and 1 point on a share nine times in ten, but another choice of orbitals often changes a share by 10 to 60% of itself, and typically moves a centre by 0.1 eV, or by 0.3 for an early metal's d and 0.7 for a metal's p."}, "notes": ["Our DFT code projects the states on free atoms' orbitals, made orthogonal by Löwdin's method, and our own script averages over energy, so counts and shares are approximate.", "A shell's centre is the mean energy of the middle 80% of its filled states, over all its element's atoms, and its marks are the means around their 10% and 90% points. Its count includes its share of the bonds, so a formally empty shell has one too.", "What a shell has below the lowest energy that is counted, as in the 2s bands of N, O and F, is left out, so its count can be short.", "Energies are from the valence-band top, and states are counted down to −12 eV. A shell may have gaps between its marks, so its centre is a mean and needn't be a level. Weight in a distant band can pull a mark far out, and the centre too.", "The shares of the highest filled and the lowest empty state are means over any states that are degenerate with them. Those within 0.3 eV can differ, since a flatter band nearby can outweigh that state.", "These states are calculated without spin–orbit coupling, which would split Au 5d.", "The remaining notes are on the crystal's structure and ground state.", "In our tests on compounds of Rh, Ir, Pd, Pt or Au with oxygen or a halogen, the gap in r²SCAN was typically 30 to 50% narrower than HSE06's, which may itself be too wide."], "caution": "Some of these results are doubtful; see the notes after them.", "structure": {"cell": {"a": 9.655, "c": 4.566}, "sites": [["Na", "4f", 0.1561, 0.1561, 0], ["Na", "8i", 0.1507, 0.4857, 0], ["Au", "4g", 0.1672, 0.8328, 0], ["O", "8i", 0.0167, 0.6898, 0]], "relaxed_in": "r²SCAN", "starting_structure": "a calculated one from the Materials Project"}, "values": {"filled_shells": {"Au 5d": {"electrons_per_atom": 9.4, "centre_eV": -3.24, "lower_mark_eV": -4.6, "upper_mark_eV": -0.9}, "O 2p": {"electrons_per_atom": 5.2, "centre_eV": -2.02, "lower_mark_eV": -4.6, "upper_mark_eV": -0.2}}, "shares_within_0.3_eV_of_the_valence_band_top_percent": {"O 2p": 69, "Au 5d": 28, "the rest": 3}, "shares_within_0.3_eV_of_the_conduction_band_bottom_percent": {"O 2p": 18, "Au 5d": 3, "the rest": 79}, "shares_of_the_highest_filled_state_percent": {"O 2p": 74, "Au 5d": 25, "the rest": 2}, "shares_of_the_lowest_empty_state_percent": {"O 2p": 21, "Au 5d": 2, "the rest": 77}}, "ground_state": {"method": "r²SCAN", "program": "our DFT code", "energy_above_hull_meV_per_atom": 0, "magnetic_order": "none"}, "notes_on_the_results": {"notes": ["The rest of the states lies in shells that aren't named, such as most elements' outer s, or in no orbital, as between the atoms. At the conduction-band bottom it is so large that the named shells are a poor description. Most metals' empty p shells aren't projected on, so their neighbours' counts and shares take in part of that weight."]}, "run_times": {"this_property": ["Our DFT code, r²SCAN single point with density of states (24 atoms, 54 k-points, 432-point k-mesh for the density of states): 32 s on 16 vCPUs (AMD EPYC)."]}}